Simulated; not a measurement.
{"formula": "Pu2BrCl5", "space_group": "Pm", "property": "magnetic ground state among collinear orders", "method": {"name": "r²SCAN+rVV10", "program": "dft", "known_error": "On compounds of Ce, Yb and the actinides in our tests, it told rightly whether a magnet has a net moment or is an antiferromagnet in 29 of 41, and gave moments to 30 of 43 that have no magnetic order."}, "notes": ["The moments are spins alone, and a site's is that within a sphere whose radius is about 0.4 of its atom's shortest bond.", "A label such as Pu1 counts that element's sites, in the structure's order.", "The values with spin–orbit coupling rest on a further run, with no atom moved and the spins started along c. All the others leave it out. A small change in an actinide's spin doesn't show that the coupling matters little.", "A partly filled 5f shell has several states in r²SCAN, and a calculation can end in one that is up to 0.1 eV per atom above the lowest, with another gap and another ranking of the magnetic orders.", "The moments on plutonium are the spins alone, without the orbital moment, which opposes the spin and is usually as large or larger. The real moments on plutonium, and their order, may be quite different, or they may vanish. With five 5f electrons plutonium's real moment is about 1 μB at most, and with six it is zero, so a larger spin here doesn't mean a larger real moment.", "r²SCAN puts the filled 5f levels of plutonium too high and the empty ones too low, so the real gap may be much wider than r²SCAN's, as it was by 1.5 to 2 eV in our tests of three dioxides.", "With spin–orbit coupling a gap in r²SCAN+rVV10 is usually too narrow, so it needn't be nearer the real one than the gap without."], "caution": "Some of these results are doubtful; see the notes after them.", "values": {"magnetic_order": "antiferromagnetic", "kind_of_order_is_decided_in_this_method": true, "net_moment_μB_per_formula_unit": 0.0, "site_moments_μB": {"Pu1": [4.77, -4.77], "Pu2": [4.78, -4.78]}, "with_spin_orbit": {"sizes_of_spin_moments_μB": {"Pu": 4.6}}, "without_it_on_the_same_k_points": {"sizes_of_spin_moments_μB": {"Pu": 4.78}}, "list_of_orders": [{"order": "the ground state's order (spins opposed in all of the Pu1–Pu1 pairs at 4.26 Å, all of the Pu2–Pu2 pairs at 4.26 Å, half of the Pu1–Pu2 pairs at 4.74 Å, all of the Pu1–Pu1 pairs at 7.27 Å and all at 7.48 Å)", "energy_meV_per_magnetic_atom": -108}, {"order": "spins opposed in all of the Pu1–Pu1 pairs at 4.26 Å, all of the Pu2–Pu2 pairs at 4.26 Å, half of the Pu1–Pu2 pairs at 4.74 Å, all of the Pu1–Pu1 pairs at 7.27 Å and none at 7.48 Å", "energy_meV_per_magnetic_atom": -107}, {"order": "spins opposed in all of the Pu1–Pu1 pairs at 4.26 Å, all of the Pu2–Pu2 pairs at 4.26 Å, half of the Pu1–Pu2 pairs at 4.74 Å, none of the Pu1–Pu1 pairs at 7.27 Å and all at 7.48 Å", "energy_meV_per_magnetic_atom": -101}, {"order": "parallel spins", "energy_meV_per_magnetic_atom": 0}]}, "structure": {"cell": {"a": 7.256, "b": 4.292, "c": 7.446, "beta": 118.36}, "sites": [["Pu", "1a", 0, 0, 0], ["Pu", "1b", 0.3357, 0.5, 0.6668], ["Br", "1a", 0.3945, 0, 0.4139], ["Cl", "1a", 0.0544, 0, 0.6372], ["Cl", "1a", 0.5775, 0, 0.9413], ["Cl", "1b", 0.2767, 0.5, 0.0223], ["Cl", "1b", 0.7632, 0.5, 0.7372], ["Cl", "1b", 0.9742, 0.5, 0.2543]], "relaxed_in": "r²SCAN+rVV10", "starting_structure": "a calculated one from the Open Quantum Materials Database"}, "ground_state": {"method": "r²SCAN+rVV10", "program": "dft", "energy_above_hull_meV_per_atom": 4}, "notes_on_the_results": {"notes": ["By their coarse meshes of k-points, the list's energies can be several meV off.", "Spins are opposed in all of the Pu1–Pu1 pairs at 4.29 Å and in all of the Pu2–Pu2 pairs at 4.29 Å. The spins form alternating (1 1 −1) layers, 3.5 Å apart.", "This is the lowest state found from 13 collinear starts. The list's distances and energies, per Pu, are from rougher runs with fewer k-points, on the structure relaxed from parallel spins. With the two compared states relaxed and with the full k-points, this state lies 15.4 meV per Pu below parallel spins. The list leaves out further states, from −101 up.", "The list's differences are far larger than the final runs', so its states probably have other fillings of the orbitals, and those differences aren't couplings of the spins."]}}